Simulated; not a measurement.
{"material": "amorphous SiO₂/largely crystalline HfO₂ with an oxide layer of 50% P and 50% Yb, at 3.6×10¹⁴ cations/cm²", "family": "thinner and thicker dipole layers between amorphous silica and largely crystalline hafnia", "design": {"dopant": "P", "codopant": "Yb", "share": 50, "cations": 4}, "added_cations_1e14_per_cm2": {"P": 1.81, "Yb": 1.81}, "method": "Learned potentials made this structure. NEP89 quenched the two films, and PET-MAD relaxed them, and then, with every mass set to 25 u, melted the middle of the stack at 5000 K, held it at 3200 K for 4.5 ps, cooled it to 1400 K in 9 ps and then to 100 K, and relaxed it. r²SCAN in VASP at 420 eV (PAW, Γ point, dipole correction) then relaxed it for up to 12 steps, towards 0.12 eV/Å. Atoms tagged 0 stayed where the potentials put them, and those tagged 2 moved as one body. A threshold shift is the vacuum step of a blank, which is the same stack with a layer of HfO₂, less this stack's. The learned potential is poor for open 4f shells, so it melted Lu in place of Yb, and only the DFT relaxation tells the two apart. There Yb is trivalent, with its 4f electrons held in the core, so their levels are left out of the gap. In trials with P alone, at eight cations a cell, no chain of bonds joined the silica to the hafnia in 3 of 16 cells. The shift of such a cell is that of two separate faces with the oxide between them, and not of a bonded gate stack. Our DFT code has no PAW file of Eu, Gd or Yb with 4f in the core, so VASP calculated these cells. The undoped ones are our DFT code's. The blank's layer has as many cations as this one. What HSE06 adds to the blank is taken from a blank with eight. No cell was tested for whether bonds still join the silica to the hafnia.", "check_against_measurements": "At this dose the method failed its check. With La, Al and Y, mean shifts from the blank were 0.165 V off, where predicting no shift gives 0.166, though the three came out in the measured order. From the stack with no layer, which wasn't the check's zero, they were 0.05 V off. The measured values were interpolated or scaled from other doses, and the other elements and quantities are unchecked at this one. No measured shift was compared for P. No measured shift was compared for Yb.", "limits": "There is no silicon channel, gate metal or fixed charge, and the layer was put at the interface by hand. The potentials have no explicit long-range electrostatics. PET-MAD's energies favour large dipoles more than r²SCAN's do, so it probably exaggerates differences between layers. The slab's free faces can set its gap. The melt's height is fixed by an assumed volume for each oxide, which the added thickness mostly repeats.", "note": "This is one small glass. Its step scatters from glass to glass by 0.6 to 1.2 V, depending on the layer, so only the mean of many is a prediction. A state's shares are of its weight inside VASP's PAW spheres, and another division would give other shares.", "zero_of_the_shifts": "The blank only adds HfO₂ to HfO₂, which should shift nothing, yet its vacuum step lies 0.21 ± 0.05 V from that of the stack with no layer, for an unknown cause. So the zero of these shifts is unsure by about that much, and those from the blank were mostly more negative than the measured ones. This layer's mean shift is negative from the blank and positive from the stack with no layer, so the calculation doesn't show which way it moves a threshold.", "threshold_shift_of_all_cells_V": {"mean": -0.205, "standard_error": 0.078, "cells": 126, "mean_from_the_stack_with_no_layer": 0.014}, "r2SCAN": {"vacuum_step_hafnia_less_silica_eV": -1.65, "slab_gap_eV": 4.105, "highest_filled_state_shares": {"O": 0.89, "Si": 0.0, "Hf": 0.04, "Yb": 0.06, "P": 0.0}, "lowest_empty_state_shares": {"O": 0.15, "Si": 0.0, "Hf": 0.85, "Yb": 0.0, "P": 0.0}, "threshold_shift_V": 0.843, "largest_force_left_eV_per_angstrom": 0.687, "dopants": {"P": {"effective_coordination_number": 3.98, "oxygen_bond_angstrom": 1.532, "share_of_its_oxygens_on_Si": 0.25, "share_of_its_oxygens_on_Hf": 0.38}, "Yb": {"effective_coordination_number": 5.0, "oxygen_bond_angstrom": 2.208, "share_of_its_oxygens_on_Si": 0.3, "share_of_its_oxygens_on_Hf": 0.5}}, "Si_O_Si_bridges": 46, "oxygens_on_one_Si": 5, "O_O_bonds": 0}, "HSE06_on_that_structure": {"slab_gap_eV": 5.186}, "structure_from_the_learned_potentials": {"cell_angstrom": [10.5, 10.5, 28.0], "elements": "O Si Si O O Si Si O O Si O O Si O O O O O Si O O O O O O O O O Si O O Si O O O Si Si O O O Si O O O Si O O Si O O Si Si Si O Si O O O O Si O O Si Si Si O Si Si O O O O Hf Hf O Hf Hf O O O Hf Hf O O O O O O O O O O Hf O O O Hf Hf Hf O O O O O O Hf O Hf O O O O O O O O O Hf Hf Hf O O O Hf O O O Hf O O Hf Hf Hf O O Hf O O Hf O O Hf O Hf O Yb P O O O Yb O O P O O", "tags": "100010111110100100110000101010101110111100001000010111000110101000100110121112112212122212122221121221112221121211222221211111121211212222111122111111111111", "positions_angstrom": [[10.407, 10.486, 10.285], [2.773, 7.508, 6.239], [5.548, 6.995, 7.043], [3.584, 1.217, 7.984], [2.861, 1.386, 10.659], [3.217, 6.475, 8.75], [0.019, 5.069, 10.731], [3.109, 4.942, 12.66], [4.399, 10.156, 10.218], [5.466, 0.42, 13.631], [8.328, 2.529, 9.331], [2.497, 7.604, 7.839], [3.345, 0.016, 11.49], [8.548, 8.969, 6.081], [0.393, 4.509, 6.818], [0.063, 8.698, 12.412], [6.854, 7.806, 7.555], [10.115, 5.268, 9.181], [4.045, 1.112, 9.537], [5.589, 9.925, 14.885], [9.142, 8.653, 8.652], [6.147, 5.694, 6.282], [2.276, 0.732, 5.852], [8.913, 0.657, 7.618], [1.427, 4.26, 10.77], [10.33, 0.14, 5.474], [2.233, 9.393, 11.546], [8.212, 4.478, 7.525], [10.342, 10.241, 11.914], [4.796, 1.503, 5.702], [9.283, 4.181, 11.326], [2.027, 4.667, 6.772], [2.894, 6.464, 10.363], [8.801, 10.437, 12.306], [5.315, 2.078, 9.881], [0.05, 9.358, 9.072], [5.445, 3.677, 9.713], [3.956, 0.422, 12.954], [6.294, 10.49, 12.315], [2.259, 7.337, 12.825], [6.69, 4.342, 6.982], [7.545, 0.778, 5.358], [4.416, 7.71, 6.087], [2.776, 3.269, 6.362], [7.546, 0.576, 11.557], [5.593, 3.934, 8.125], [2.401, 5.958, 5.804], [9.656, 5.201, 7.633], [9.346, 6.672, 7.022], [7.693, 2.191, 11.834], [8.824, 0.057, 6.086], [2.864, 4.925, 11.074], [1.321, 7.937, 11.54], [0.833, 8.166, 9.927], [1.202, 10.078, 6.179], [2.55, 5.073, 8.26], [4.798, 6.534, 8.404], [0.209, 6.388, 11.669], [4.102, 4.249, 10.331], [6.364, 1.635, 6.115], [6.748, 4.254, 10.477], [6.475, 1.238, 7.697], [8.054, 3.323, 10.73], [3.366, 1.736, 6.469], [7.773, 1.135, 8.681], [0.888, 9.844, 7.77], [3.295, 6.316, 13.528], [8.456, 7.984, 7.347], [6.737, 3.186, 5.87], [4.91, 6.657, 13.248], [7.496, 0.205, 9.971], [1.851, 8.677, 5.586], [6.046, 0.762, 16.335], [4.373, 2.164, 22.216], [6.184, 1.996, 18.418], [7.887, 3.153, 18.378], [0.836, 8.781, 18.525], [2.622, 1.016, 22.64], [7.89, 1.893, 16.445], [7.732, 9.895, 16.988], [2.62, 10.082, 21.113], [6.125, 10.08, 21.111], [6.15, 6.439, 15.345], [4.373, 3.417, 20.634], [4.359, 1.904, 16.661], [6.125, 8.708, 22.581], [9.623, 8.706, 22.592], [7.884, 8.669, 20.63], [2.311, 7.6, 17.907], [2.62, 6.268, 22.642], [2.983, 6.172, 15.104], [4.373, 0.693, 20.825], [9.62, 4.827, 21.117], [7.872, 5.945, 20.822], [6.124, 1.015, 22.639], [2.622, 9.93, 19.04], [7.978, 8.599, 18.522], [4.372, 7.415, 22.213], [2.825, 5.85, 17.07], [0.864, 8.669, 20.63], [7.875, 3.419, 20.632], [0.874, 5.044, 17.039], [9.874, 7.47, 18.361], [6.107, 9.374, 19.003], [0.872, 0.696, 20.824], [2.619, 4.828, 21.12], [4.371, 5.942, 20.827], [0.814, 3.616, 18.527], [6.156, 4.516, 18.944], [6.124, 3.457, 22.587], [0.856, 10.225, 17.113], [7.875, 0.696, 20.821], [9.532, 9.977, 18.939], [2.654, 4.664, 18.947], [0.871, 3.418, 20.637], [2.618, 8.708, 22.581], [6.122, 6.267, 22.64], [7.875, 2.163, 22.215], [6.122, 4.829, 21.116], [6.102, 5.672, 17.174], [4.374, 8.667, 20.63], [6.127, 1.734, 14.422], [7.624, 6.894, 17.598], [2.646, 0.753, 16.879], [9.905, 7.562, 15.623], [2.38, 2.208, 18.223], [9.834, 2.191, 18.086], [7.874, 7.415, 22.212], [9.531, 4.566, 18.978], [9.618, 3.455, 22.591], [9.401, 0.515, 16.969], [4.425, 3.1, 18.389], [0.869, 7.416, 22.214], [4.39, 4.486, 16.942], [9.619, 6.263, 22.642], [9.623, 10.077, 21.115], [9.622, 1.012, 22.642], [0.87, 5.944, 20.826], [4.233, 8.714, 18.504], [7.408, 7.045, 13.251], [9.202, 5.231, 14.836], [9.48, 6.053, 16.723], [2.622, 3.458, 22.592], [0.872, 2.162, 22.219], [4.664, 6.905, 17.81], [9.493, 6.986, 13.657], [6.297, 6.18, 13.837], [9.903, 0.288, 15.012], [1.648, 1.416, 15.144], [7.766, 4.4, 16.793], [8.026, 3.404, 14.689], [10.056, 2.625, 14.25], [0.675, 0.804, 12.88], [0.325, 1.325, 14.334], [4.22, 9.967, 16.995], [6.568, 4.688, 13.654]]}, "structure_after_r2SCAN": {"cell_angstrom": [10.5, 10.5, 28.0], "elements": "O Si Si O O Si Si O O Si O O Si O O O O O Si O O O O O O O O O Si O O Si O O O Si Si O O O Si O O O Si O O Si O O Si Si Si O Si O O O O Si O O Si Si Si O Si Si O O O O Hf Hf O Hf Hf O O O Hf Hf O O O O O O O O O O Hf O O O Hf Hf Hf O O O O O O Hf O Hf O O O O O O O O O Hf Hf Hf O O O Hf O O O Hf O O Hf Hf Hf O O Hf O O Hf O O Hf O Hf O Yb P O O O Yb O O P O O", "tags": "100010111110100100110000101010101110111100001000010111000110101000100110121112112212122212122221121221112221121211222221211111121211212222111122111111111111", "positions_angstrom": [[10.27, 10.508, 10.189], [2.773, 7.508, 6.239], [5.548, 6.995, 7.043], [3.584, 1.217, 7.984], [2.68, 1.592, 10.578], [3.217, 6.475, 8.75], [-0.024, 5.026, 10.721], [2.878, 5.016, 12.628], [3.978, 10.15, 10.263], [5.16, 0.473, 13.488], [8.349, 2.504, 9.356], [2.497, 7.604, 7.839], [2.933, 0.203, 11.458], [8.548, 8.969, 6.081], [0.393, 4.509, 6.818], [-0.218, 8.641, 12.394], [6.854, 7.806, 7.555], [10.115, 5.268, 9.181], [3.911, 1.143, 9.551], [5.263, 9.943, 14.714], [9.142, 8.653, 8.652], [6.147, 5.694, 6.282], [2.276, 0.732, 5.852], [8.913, 0.657, 7.618], [1.376, 4.224, 10.728], [10.33, 0.14, 5.474], [1.601, 9.793, 11.644], [8.212, 4.478, 7.525], [10.332, 10.25, 11.84], [4.796, 1.503, 5.702], [9.236, 4.167, 11.328], [2.027, 4.667, 6.772], [2.884, 6.42, 10.335], [8.71, 10.381, 12.172], [5.23, 2.035, 9.895], [0.05, 9.358, 9.072], [5.408, 3.64, 9.705], [3.644, 0.507, 12.873], [6.1, 10.574, 12.244], [2.219, 7.569, 12.588], [6.69, 4.342, 6.982], [7.545, 0.778, 5.358], [4.416, 7.71, 6.087], [2.776, 3.269, 6.362], [7.434, 0.556, 11.532], [5.593, 3.934, 8.125], [2.401, 5.958, 5.804], [9.656, 5.201, 7.633], [9.346, 6.672, 7.022], [7.6, 2.19, 11.858], [8.824, 0.057, 6.086], [2.811, 4.902, 11.024], [1.026, 7.915, 11.537], [0.841, 8.169, 9.921], [1.202, 10.078, 6.179], [2.55, 5.073, 8.26], [4.798, 6.534, 8.404], [0.126, 6.372, 11.65], [4.09, 4.213, 10.38], [6.364, 1.635, 6.115], [6.727, 4.22, 10.437], [6.475, 1.238, 7.697], [8.017, 3.297, 10.736], [3.366, 1.736, 6.469], [7.773, 1.135, 8.681], [0.888, 9.844, 7.77], [3.088, 6.449, 13.362], [8.456, 7.984, 7.347], [6.737, 3.186, 5.87], [4.662, 6.785, 12.98], [7.372, 0.221, 9.94], [1.851, 8.677, 5.586], [5.597, 0.746, 16.174], [3.74, 2.126, 21.806], [5.63, 1.959, 18.142], [7.312, 3.101, 18.046], [0.19, 8.635, 18.124], [1.989, 0.978, 22.23], [7.371, 1.862, 16.251], [7.223, 9.849, 16.645], [1.987, 10.044, 20.702], [5.492, 10.042, 20.701], [5.774, 6.383, 15.05], [3.739, 3.379, 20.224], [3.798, 1.685, 16.515], [5.492, 8.669, 22.171], [8.99, 8.668, 22.182], [7.25, 8.631, 20.219], [1.715, 7.472, 17.688], [1.987, 6.23, 22.231], [2.646, 6.344, 14.902], [3.74, 0.655, 20.415], [8.987, 4.788, 20.707], [7.239, 5.907, 20.411], [5.49, 0.977, 22.229], [1.994, 9.902, 18.625], [7.353, 8.541, 18.157], [3.739, 7.377, 21.802], [2.262, 5.786, 16.768], [0.231, 8.631, 20.219], [7.242, 3.381, 20.222], [0.321, 4.977, 16.703], [9.187, 7.382, 18.196], [5.461, 9.393, 18.549], [0.238, 0.658, 20.413], [1.986, 4.79, 20.709], [3.738, 5.904, 20.416], [0.26, 3.537, 18.153], [5.543, 4.462, 18.581], [5.491, 3.419, 22.177], [0.244, 10.096, 16.75], [7.241, 0.658, 20.41], [8.936, 9.908, 18.58], [2.068, 4.619, 18.589], [0.238, 3.38, 20.226], [1.985, 8.67, 22.17], [5.489, 6.229, 22.229], [7.241, 2.125, 21.804], [5.489, 4.791, 20.706], [5.5, 5.588, 16.832], [3.74, 8.629, 20.219], [5.691, 1.817, 14.301], [6.987, 6.81, 17.338], [2.042, 0.615, 16.694], [9.513, 7.52, 15.599], [1.807, 2.167, 17.984], [9.293, 2.135, 17.818], [7.241, 7.377, 21.802], [8.935, 4.552, 18.551], [8.985, 3.417, 22.18], [8.873, 0.477, 16.7], [3.819, 3.029, 18.068], [0.236, 7.378, 21.803], [3.792, 4.379, 16.589], [8.986, 6.225, 22.231], [8.99, 10.039, 20.704], [8.989, 0.974, 22.232], [0.237, 5.905, 20.415], [3.596, 8.624, 18.089], [7.13, 7.124, 13.045], [8.675, 5.274, 14.662], [8.886, 5.94, 16.581], [1.989, 3.42, 22.182], [0.238, 2.124, 21.808], [4.069, 6.806, 17.474], [9.157, 7.04, 13.604], [6.01, 6.235, 13.547], [9.366, 0.455, 14.743], [1.092, 1.557, 15.11], [7.163, 4.342, 16.47], [7.522, 3.402, 14.41], [9.621, 2.814, 14.125], [0.34, 1.031, 12.797], [-0.148, 1.501, 14.196], [3.42, 9.697, 16.499], [6.24, 4.76, 13.261]]}, "run_times": ["melt and quench of 2 cells with the learned potential PET-MAD, 64 runs (156 atoms): 1,892 to 5,159 s each on 4 vCPUs (AMD EPYC, Intel Xeon).", "r²SCAN relaxation in VASP, 128 runs (156 atoms): 728 to 9,802 s each on 16 vCPUs (AMD EPYC, Intel Xeon).", "HSE06 single point in VASP, 4 runs (156 atoms): 1,035 to 1,265 s each on 16 vCPUs (AMD EPYC, Intel Xeon)."]}